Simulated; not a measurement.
{"formula": "Mg5Zn2Ga5", "space_group": "C2/m", "property": "Bader charges", "method": {"name": "r²SCAN, with Bader's analysis of the density", "program": "our DFT code", "known_error": "In our tests on over 100 crystals, our DFT code's and VASP's mean charges of an element differed by 0.01 e in the median, and by about 0.3 e at most, in perchlorates, where our DFT code's match a calculation with all the electrons."}, "notes": ["Sites are numbered by element in the order of the structure's list, and are given only where an element's atoms differ by 0.05 e or more.", "A Bader charge is not an oxidation state: in a salt it's usually smaller, and in an alloy it also counts how the atoms share the space.", "Our own script averages the atoms' charges, and gives any maximum of the density on a bond between two like atoms of a non-metal or metalloid to those atoms.", "Electrons between the atoms, as in an electride, count as an atom's unless the density has a maximum there."], "structure": {"cell": {"a": 14.252, "b": 4.277, "c": 9.308, "beta": 128.95}, "sites": [["Mg", "2a", 0, 0, 0], ["Mg", "4i", 0.0973, 0, 0.4093], ["Mg", "4i", 0.1839, 0, 0.8321], ["Zn", "4i", 0.3498, 0, 0.7532], ["Ga", "2d", 0, 0.5, 0.5], ["Ga", "4i", 0.2653, 0, 0.327], ["Ga", "4i", 0.4361, 0, 0.1446]], "relaxed_in": "r²SCAN", "starting_structure": "a calculated one from the Alexandria database"}, "values": {"mean_charges_e": {"Mg": 1.53, "Zn": -0.74, "Ga": -1.24}, "charges_of_unlike_sites_e": {"Mg1": 1.56, "Mg2": 1.55, "Mg3": 1.5, "Ga1": -0.99, "Ga2": -0.96, "Ga3": -1.63}, "mean_basin_volumes_Å3": {"Mg": 7.0, "Zn": 21.3, "Ga": 28.6}}, "ground_state": {"method": "r²SCAN", "program": "our DFT code", "energy_above_hull_meV_per_atom": 67, "magnetic_order": "none"}, "run_times": {"this_property": ["Our DFT code, r²SCAN single point with Bader charges (12 atoms, 432 k-points): 17 s on 16 vCPUs (AMD EPYC)."]}}